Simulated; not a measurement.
{"formula": "MnB4", "space_group": "Pnnm", "property": "band gap", "method": {"name": "HSE06, without phonons or spin–orbit coupling", "program": "dft", "known_error": "In our tests HSE06 closed several narrow gaps, of up to 0.3 eV, and an optical one of 0.75 eV. A zero can also be false where the real crystal has a lower symmetry."}, "notes": ["The remaining notes are on the crystal's structure and ground state.", "r²SCAN can give a metal moments that are too large, or that the real one lacks, and can choose the wrong order."], "values": {"band_gap_eV": 0.0, "sizes_of_the_largest_moments_within_atomic_spheres_μB": {"Mn": 0.9}}, "structure": {"cell": {"a": 4.594, "b": 5.336, "c": 2.938}, "sites": [["Mn", "2a", 0, 0, 0], ["B", "4g", 0.1666, 0.3691, 0], ["B", "4g", 0.2345, 0.6835, 0]], "relaxed_in": "r²SCAN", "starting_structure": "a calculated one from the Materials Project"}, "ground_state": {"method": "r²SCAN", "program": "dft", "energy_above_hull_meV_per_atom": 0, "band_gap_eV": 0.0, "magnetic_order": "antiferromagnetic"}, "notes_on_the_results": {"notes": ["The remaining notes are on the crystal's structure and ground state.", "The crystal's relaxation began in space group P2_1/c with 20 atoms in the primitive cell, and ended within 0.03 Å of the higher symmetry of space group Pnnm."]}, "run_times": {"this_property": ["HSE06 single point with band energies (10 atoms, 250 k-points, bands at 6 k-points, spin-polarised): 2.7 min on 16 vCPUs (Intel Xeon).", "HSE06 single point (10 atoms, 250 k-points, spin-polarised): 2.0 min on 16 vCPUs (AMD EPYC).", "Together these used 76 vCPU-minutes."]}}